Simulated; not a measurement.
{"series": "Core levels after a step on several surfaces: Ta(NMe₂)₅ dissociates at its bond to NMe₂", "what_changes": "the surface", "about": "These values are gathered from the members' own records, and the series may have further members that aren't given here. A pair of members is compared in the methods that have both. The methods disagree on it if two put it in opposite orders, each by more than any stated margin, and it's otherwise too close to tell if one is within that margin. Signs are counted likewise. A percentage is null where the mean size is within the margin. Agreement between methods doesn't show that they're right.", "quantities": [{"quantity": "Ta 4f7/2 binding energy from the Fermi level, in eV", "methods_and_checks": ["Plane-wave PAW DFT in VASP 6.6.1, as the difference of total energies with and without a core hole, corrected on a surface for the hole's periodic images. Each functional takes the same structure, which r²SCAN+rVV10 in our DFT code relaxed, mostly from a learned potential's proposal. Each element's binding energies are tied to one measured line, so the functionals' agreement on their size shows little, and it's their changes between members that test them. The runs have a frozen core, and on our test molecules r²SCAN's 2p shifts of Al, Si, P and S were on average 6 to 7% larger than all-electron PySCF's, by up to 0.6 eV, and some metals' were off by as large a share or more. A small shift whose initial- and final-state parts nearly cancel can be off by a larger one. A member with unlike atoms of an element gives the sort that its note names. Unless the quantity names an element, that atom can be of another element from one member to the next, as the one that binds comes first. Outside metals each face has its own zero, its vacuum level, so a change of binding energy between faces includes that of their potentials, and spectra wouldn't show it as it stands. Members can differ in their site and coverage, and their own records have the known errors."], "members": [{"member": "bare Cu(111)", "note": "4f7/2 of Ta in C8H24N4Ta, bonded to 4 N, and to Cu of the surface; its sort is unchecked against measurements", "r²SCAN": 25.0, "RPBE": 24.72, "PBEsol": 24.6}, {"member": "bare Ir(111)", "note": "4f7/2 of Ta in C8H24N4Ta, bonded to 4 N, and to 2 Ir of the surface; its sort is unchecked against measurements", "r²SCAN": 24.19, "RPBE": 23.94, "PBEsol": 23.84}, {"member": "bare Mo(110)", "note": "4f7/2 of Ta in C8H24N4Ta, bonded to 4 N, and to Mo of the surface; its sort is unchecked against measurements", "r²SCAN": 23.9, "RPBE": 23.72, "PBEsol": 23.64}, {"member": "bare Ru(0001)", "note": "4f7/2 of Ta in C8H24N4Ta, bonded to 4 N, and to 3 Ru of the surface; its own record has a doubt; its sort is unchecked against measurements", "r²SCAN": 23.98, "RPBE": 23.76, "PBEsol": 23.66}, {"member": "bare W(110)", "note": "4f7/2 of Ta in C8H24N4Ta, bonded to 4 N, and to W of the surface; its own record has a doubt; its sort is unchecked against measurements", "r²SCAN": 23.9, "RPBE": 23.72, "PBEsol": 23.65}], "agreement": {"margin": 0.1, "all methods": {"on_each_member's_sign": {"agree": 5, "disagree": 0}, "on_each_pair's_order": {"agree": 7, "disagree": 0, "too_close_to_tell": 3}}, "RPBE against r²SCAN": {"on_each_member's_sign": {"agree": 5, "disagree": 0}, "on_each_pair's_order": {"agree": 7, "disagree": 0, "too_close_to_tell": 3}, "mean_difference": -0.222, "mean_absolute_difference_as_percent_of_the_mean_size": 0.9, "mean_absolute_difference_in_changes_between_members_as_percent_of_their_mean_size": 10.8}, "PBEsol against r²SCAN": {"on_each_member's_sign": {"agree": 5, "disagree": 0}, "on_each_pair's_order": {"agree": 7, "disagree": 0, "too_close_to_tell": 3}, "mean_difference": -0.316, "mean_absolute_difference_as_percent_of_the_mean_size": 1.3, "mean_absolute_difference_in_changes_between_members_as_percent_of_their_mean_size": 15.7}}}, {"quantity": "N 1s binding energy from the Fermi level, in eV", "methods_and_checks": ["Plane-wave PAW DFT in VASP 6.6.1, as the difference of total energies with and without a core hole, corrected on a surface for the hole's periodic images. Each functional takes the same structure, which r²SCAN+rVV10 in our DFT code relaxed, mostly from a learned potential's proposal. Each element's binding energies are tied to one measured line, so the functionals' agreement on their size shows little, and it's their changes between members that test them. The runs have a frozen core, and on our test molecules r²SCAN's 2p shifts of Al, Si, P and S were on average 6 to 7% larger than all-electron PySCF's, by up to 0.6 eV, and some metals' were off by as large a share or more. A small shift whose initial- and final-state parts nearly cancel can be off by a larger one. A member with unlike atoms of an element gives the sort that its note names. Unless the quantity names an element, that atom can be of another element from one member to the next, as the one that binds comes first. Outside metals each face has its own zero, its vacuum level, so a change of binding energy between faces includes that of their potentials, and spectra wouldn't show it as it stands. Members can differ in their site and coverage, and their own records have the known errors."], "members": [{"member": "bare Cu(111)", "note": "1s of N in C2H6N, bonded to 2 C, and to 2 Cu of the surface; its own record has a doubt; its sort is unchecked against measurements. With a hole in every cell the work function is under 2 eV, so the species probably draws too many electrons.", "r²SCAN": 397.85, "RPBE": 397.9, "PBEsol": 398.05}, {"member": "bare Ir(111)", "note": "1s of N in C2H6N, bonded to 2 C, and to Ir of the surface; its sort is unchecked against measurements", "r²SCAN": 397.48, "RPBE": 397.56, "PBEsol": 397.76}, {"member": "bare Mo(110)", "note": "1s of N in C2H6N, bonded to 2 C, and to 2 Mo of the surface; its sort is unchecked against measurements", "r²SCAN": 398.6, "RPBE": 398.62, "PBEsol": 398.78}, {"member": "bare Ru(0001)", "note": "1s of N in C2H6N, bonded to 2 C, and to 2 Ru of the surface; its own record has a doubt; its sort is unchecked against measurements", "r²SCAN": 398.58, "RPBE": 398.62, "PBEsol": 398.8}, {"member": "bare W(110)", "note": "1s of N in C2H6N, bonded to 2 C, and to 2 W of the surface; its own record has a doubt; its sort is unchecked against measurements", "r²SCAN": 398.77, "RPBE": 398.81, "PBEsol": 398.96}], "agreement": {"margin": 0.1, "all methods": {"on_each_member's_sign": {"agree": 5, "disagree": 0}, "on_each_pair's_order": {"agree": 9, "disagree": 0, "too_close_to_tell": 1}}, "RPBE against r²SCAN": {"on_each_member's_sign": {"agree": 5, "disagree": 0}, "on_each_pair's_order": {"agree": 9, "disagree": 0, "too_close_to_tell": 1}, "mean_difference": 0.046, "mean_absolute_difference_as_percent_of_the_mean_size": 0.0, "mean_absolute_difference_in_changes_between_members_as_percent_of_their_mean_size": 3.9}, "PBEsol against r²SCAN": {"on_each_member's_sign": {"agree": 5, "disagree": 0}, "on_each_pair's_order": {"agree": 9, "disagree": 0, "too_close_to_tell": 1}, "mean_difference": 0.214, "mean_absolute_difference_as_percent_of_the_mean_size": 0.1, "mean_absolute_difference_in_changes_between_members_as_percent_of_their_mean_size": 6.9}}}, {"quantity": "C 1s binding energy from the Fermi level, in eV", "methods_and_checks": ["Plane-wave PAW DFT in VASP 6.6.1, as the difference of total energies with and without a core hole, corrected on a surface for the hole's periodic images. Each functional takes the same structure, which r²SCAN+rVV10 in our DFT code relaxed, mostly from a learned potential's proposal. Each element's binding energies are tied to one measured line, so the functionals' agreement on their size shows little, and it's their changes between members that test them. The runs have a frozen core, and on our test molecules r²SCAN's 2p shifts of Al, Si, P and S were on average 6 to 7% larger than all-electron PySCF's, by up to 0.6 eV, and some metals' were off by as large a share or more. A small shift whose initial- and final-state parts nearly cancel can be off by a larger one. A member with unlike atoms of an element gives the sort that its note names. Unless the quantity names an element, that atom can be of another element from one member to the next, as the one that binds comes first. Outside metals each face has its own zero, its vacuum level, so a change of binding energy between faces includes that of their potentials, and spectra wouldn't show it as it stands. Members can differ in their site and coverage, and their own records have the known errors."], "members": [{"member": "bare Cu(111)", "note": "1s of C in C2H6N, bonded to 3 H and N; its own record has a doubt; its sort is unchecked against measurements. With a hole in every cell the work function is under 2 eV, so the species probably draws too many electrons.", "r²SCAN": 285.33, "RPBE": 285.31, "PBEsol": 285.26}, {"member": "bare Ir(111)", "note": "1s of C in C2H6N, bonded to 3 H and N; its sort is unchecked against measurements", "r²SCAN": 284.91, "RPBE": 284.92, "PBEsol": 284.92}, {"member": "bare Mo(110)", "note": "1s of C in C2H6N, bonded to 3 H and N; its sort is unchecked against measurements", "r²SCAN": 285.67, "RPBE": 285.58, "PBEsol": 285.55}, {"member": "bare Ru(0001)", "note": "1s of C in C2H6N, bonded to 3 H and N; the mean of 1 at 285.52 and 1 at 285.74 in r²SCAN; its own record has a doubt; its sort is unchecked against measurements", "r²SCAN": 285.63, "RPBE": 285.56, "PBEsol": 285.54}, {"member": "bare W(110)", "note": "1s of C in C2H6N, bonded to 3 H and N; its own record has a doubt; its sort is unchecked against measurements", "r²SCAN": 285.57, "RPBE": 285.52, "PBEsol": 285.5}], "agreement": {"margin": 0.1, "all methods": {"on_each_member's_sign": {"agree": 5, "disagree": 0}, "on_each_pair's_order": {"agree": 7, "disagree": 0, "too_close_to_tell": 3}}, "RPBE against r²SCAN": {"on_each_member's_sign": {"agree": 5, "disagree": 0}, "on_each_pair's_order": {"agree": 7, "disagree": 0, "too_close_to_tell": 3}, "mean_difference": -0.044, "mean_absolute_difference_as_percent_of_the_mean_size": 0.0, "mean_absolute_difference_in_changes_between_members_as_percent_of_their_mean_size": 13.7}, "PBEsol against r²SCAN": {"on_each_member's_sign": {"agree": 5, "disagree": 0}, "on_each_pair's_order": {"agree": 7, "disagree": 0, "too_close_to_tell": 3}, "mean_difference": -0.068, "mean_absolute_difference_as_percent_of_the_mean_size": 0.0, "mean_absolute_difference_in_changes_between_members_as_percent_of_their_mean_size": 15.4}}}, {"quantity": "shift from the substrate's own line, of a surface atom that the species has changed, in eV", "methods_and_checks": ["Plane-wave PAW DFT in VASP 6.6.1, as the difference of total energies with and without a core hole, corrected on a surface for the hole's periodic images. Each functional takes the same structure, which r²SCAN+rVV10 in our DFT code relaxed, mostly from a learned potential's proposal. Each element's binding energies are tied to one measured line, so the functionals' agreement on their size shows little, and it's their changes between members that test them. The runs have a frozen core, and on our test molecules r²SCAN's 2p shifts of Al, Si, P and S were on average 6 to 7% larger than all-electron PySCF's, by up to 0.6 eV, and some metals' were off by as large a share or more. A small shift whose initial- and final-state parts nearly cancel can be off by a larger one. A member with unlike atoms of an element gives the sort that its note names. Unless the quantity names an element, that atom can be of another element from one member to the next, as the one that binds comes first. Outside metals each face has its own zero, its vacuum level, so a change of binding energy between faces includes that of their potentials, and spectra wouldn't show it as it stands. Members can differ in their site and coverage, and their own records have the known errors."], "members": [{"member": "bare Cu(111)", "note": "2p3/2 of surface Cu bonded to 9 Cu, and to N of the species; its sort is unchecked against measurements", "r²SCAN": -0.37, "RPBE": -0.36, "PBEsol": -0.35}, {"member": "bare Ge(100), with buckled dimers (p(2×2))", "note": "3d5/2 of surface Ge bonded to 3 Ge, and to N of the species; the mean of 1 at 0.21 and 1 at 0.59 in r²SCAN; its sort is unchecked against measurements", "r²SCAN": 0.4, "HSE06": 0.43, "PBEsol": 0.34}, {"member": "bare Ir(111)", "note": "4f7/2 of surface Ir bonded to 9 Ir, and to N of the species; its sort is unchecked against measurements", "r²SCAN": -0.11, "RPBE": -0.11, "PBEsol": -0.1}, {"member": "bare Mo(110)", "note": "3d5/2 of surface Mo bonded to 10 Mo, and to N of the species; its sort is unchecked against measurements", "r²SCAN": -0.08, "RPBE": -0.09, "PBEsol": -0.09}, {"member": "bare Ru(0001)", "note": "3d5/2 of surface Ru bonded to 9 Ru, and to N of the species; its own record has a doubt; its sort is unchecked against measurements", "r²SCAN": -0.18, "RPBE": -0.17, "PBEsol": -0.15}, {"member": "bare W(110)", "note": "4f7/2 of surface W bonded to 10 W, and to N of the species; its own record has a doubt; its sort is unchecked against measurements", "r²SCAN": -0.11, "RPBE": -0.11, "PBEsol": -0.1}, {"member": "bare amorphous InGaZnO₄", "note": "1s of surface O bonded to Zn, and to Ta of the species; its own record has a doubt; its sort is unchecked against measurements", "r²SCAN": -0.33, "HSE06": -0.36, "PBEsol": -0.31}, {"member": "bare anatase TiO₂(101)", "note": "1s of surface O bonded to 2 Ti, and to Ta of the species; its sort is unchecked against measurements", "r²SCAN": 0.22, "HSE06": 0.22, "PBEsol": 0.23}, {"member": "bare monoclinic HfO₂(-111)", "note": "4f7/2 of surface Hf bonded to 6 O, and to N of the species; its sort is unchecked against measurements", "r²SCAN": -0.02, "HSE06": 0.0, "PBEsol": -0.03}], "agreement": {"margin": 0.1, "all methods": {"on_each_member's_sign": {"agree": 5, "disagree": 0, "too_close_to_tell": 4}, "on_each_pair's_order": {"agree": 26, "disagree": 0, "too_close_to_tell": 10}}, "PBEsol against r²SCAN": {"on_each_member's_sign": {"agree": 5, "disagree": 0, "too_close_to_tell": 4}, "on_each_pair's_order": {"agree": 26, "disagree": 0, "too_close_to_tell": 10}, "mean_difference": 0.00222, "mean_absolute_difference_as_percent_of_the_mean_size": 9.9, "mean_absolute_difference_in_changes_between_members_as_percent_of_their_mean_size": 10.0}, "RPBE against r²SCAN": {"on_each_member's_sign": {"agree": 4, "disagree": 0, "too_close_to_tell": 1}, "on_each_pair's_order": {"agree": 4, "disagree": 0, "too_close_to_tell": 6}, "mean_difference": 0.002, "mean_absolute_difference_as_percent_of_the_mean_size": 3.5, "mean_absolute_difference_in_changes_between_members_as_percent_of_their_mean_size": 7.7}, "HSE06 against r²SCAN": {"on_each_member's_sign": {"agree": 3, "disagree": 0, "too_close_to_tell": 1}, "on_each_pair's_order": {"agree": 6, "disagree": 0}, "mean_difference": 0.005, "mean_absolute_difference_as_percent_of_the_mean_size": 8.2, "mean_absolute_difference_in_changes_between_members_as_percent_of_their_mean_size": 8.2}}}, {"quantity": "Ta 4f7/2 binding energy from the clean face's vacuum level, in eV", "methods_and_checks": ["Plane-wave PAW DFT in VASP 6.6.1, as the difference of total energies with and without a core hole, corrected on a surface for the hole's periodic images. Each functional takes the same structure, which r²SCAN+rVV10 in our DFT code relaxed, mostly from a learned potential's proposal. Each element's binding energies are tied to one measured line, so the functionals' agreement on their size shows little, and it's their changes between members that test them. The runs have a frozen core, and on our test molecules r²SCAN's 2p shifts of Al, Si, P and S were on average 6 to 7% larger than all-electron PySCF's, by up to 0.6 eV, and some metals' were off by as large a share or more. A small shift whose initial- and final-state parts nearly cancel can be off by a larger one. A member with unlike atoms of an element gives the sort that its note names. Unless the quantity names an element, that atom can be of another element from one member to the next, as the one that binds comes first. Outside metals each face has its own zero, its vacuum level, so a change of binding energy between faces includes that of their potentials, and spectra wouldn't show it as it stands. Members can differ in their site and coverage, and their own records have the known errors."], "members": [{"member": "bare Ge(100), with buckled dimers (p(2×2))", "note": "4f7/2 of Ta in C8H24N4Ta, bonded to 4 N, and to Ge of the surface; its own record has a doubt; its sort is unchecked against measurements. Its energy was slow to settle, probably as electrons drifted into a level that the hole pulls down, so every functional's value may include some or all of that transfer.", "HSE06": 29.49, "PBEsol": 29.13}, {"member": "bare amorphous InGaZnO₄", "note": "4f7/2 of Ta in C8H24N4Ta, bonded to 4 N, and to O of the surface; its own record has a doubt; its sort is unchecked against measurements", "r²SCAN": 30.77, "HSE06": 30.8, "PBEsol": 30.19}, {"member": "bare anatase TiO₂(101)", "note": "4f7/2 of Ta in C8H24N4Ta, bonded to 4 N, and to 3 O of the surface; its sort is unchecked against measurements", "r²SCAN": 31.56, "HSE06": 31.61, "PBEsol": 31.01}, {"member": "bare monoclinic HfO₂(-111)", "note": "4f7/2 of Ta in C8H24N4Ta, bonded to 4 N, and to 2 O of the surface; its own record has a doubt; its sort is unchecked against measurements. Its energy was slow to settle, probably as electrons drifted into a level that the hole pulls down, so every functional's value may include some or all of that transfer.", "r²SCAN": 30.78, "HSE06": 30.85, "PBEsol": 30.29}]}, {"quantity": "N 1s binding energy from the clean face's vacuum level, in eV", "methods_and_checks": ["Plane-wave PAW DFT in VASP 6.6.1, as the difference of total energies with and without a core hole, corrected on a surface for the hole's periodic images. Each functional takes the same structure, which r²SCAN+rVV10 in our DFT code relaxed, mostly from a learned potential's proposal. Each element's binding energies are tied to one measured line, so the functionals' agreement on their size shows little, and it's their changes between members that test them. The runs have a frozen core, and on our test molecules r²SCAN's 2p shifts of Al, Si, P and S were on average 6 to 7% larger than all-electron PySCF's, by up to 0.6 eV, and some metals' were off by as large a share or more. A small shift whose initial- and final-state parts nearly cancel can be off by a larger one. A member with unlike atoms of an element gives the sort that its note names. Unless the quantity names an element, that atom can be of another element from one member to the next, as the one that binds comes first. Outside metals each face has its own zero, its vacuum level, so a change of binding energy between faces includes that of their potentials, and spectra wouldn't show it as it stands. Members can differ in their site and coverage, and their own records have the known errors."], "members": [{"member": "bare Ge(100), with buckled dimers (p(2×2))", "note": "1s of N in C2H6N, bonded to 2 C, and to Ge of the surface; its sort is unchecked against measurements", "r²SCAN": 402.85, "HSE06": 402.81, "PBEsol": 402.94}, {"member": "bare amorphous InGaZnO₄", "note": "1s of N in C8H24N4Ta, bonded to 2 C and Ta, and to Ga of the surface; its own record has a doubt; its sort is unchecked against measurements", "r²SCAN": 404.33, "HSE06": 404.46, "PBEsol": 404.39}, {"member": "bare anatase TiO₂(101)", "note": "1s of N in C8H24N4Ta, bonded to 2 C and Ta, and to Ti of the surface; its sort is unchecked against measurements", "r²SCAN": 403.63, "HSE06": 403.78, "PBEsol": 403.79}, {"member": "bare monoclinic HfO₂(-111)", "note": "1s of N in C8H24N4Ta, bonded to 2 C and Ta, and to Hf of the surface; its sort is unchecked against measurements", "r²SCAN": 403.48, "HSE06": 403.58, "PBEsol": 403.62}], "agreement": {"margin": 0.1, "all methods": {"on_each_member's_sign": {"agree": 4, "disagree": 0}, "on_each_pair's_order": {"agree": 6, "disagree": 0}}, "HSE06 against r²SCAN": {"on_each_member's_sign": {"agree": 4, "disagree": 0}, "on_each_pair's_order": {"agree": 6, "disagree": 0}, "mean_difference": 0.085, "mean_absolute_difference_as_percent_of_the_mean_size": 0.0, "mean_absolute_difference_in_changes_between_members_as_percent_of_their_mean_size": 13.1}, "PBEsol against r²SCAN": {"on_each_member's_sign": {"agree": 4, "disagree": 0}, "on_each_pair's_order": {"agree": 6, "disagree": 0}, "mean_difference": 0.112, "mean_absolute_difference_as_percent_of_the_mean_size": 0.0, "mean_absolute_difference_in_changes_between_members_as_percent_of_their_mean_size": 7.6}}}, {"quantity": "C 1s binding energy from the clean face's vacuum level, in eV", "methods_and_checks": ["Plane-wave PAW DFT in VASP 6.6.1, as the difference of total energies with and without a core hole, corrected on a surface for the hole's periodic images. Each functional takes the same structure, which r²SCAN+rVV10 in our DFT code relaxed, mostly from a learned potential's proposal. Each element's binding energies are tied to one measured line, so the functionals' agreement on their size shows little, and it's their changes between members that test them. The runs have a frozen core, and on our test molecules r²SCAN's 2p shifts of Al, Si, P and S were on average 6 to 7% larger than all-electron PySCF's, by up to 0.6 eV, and some metals' were off by as large a share or more. A small shift whose initial- and final-state parts nearly cancel can be off by a larger one. A member with unlike atoms of an element gives the sort that its note names. Unless the quantity names an element, that atom can be of another element from one member to the next, as the one that binds comes first. Outside metals each face has its own zero, its vacuum level, so a change of binding energy between faces includes that of their potentials, and spectra wouldn't show it as it stands. Members can differ in their site and coverage, and their own records have the known errors."], "members": [{"member": "bare Ge(100), with buckled dimers (p(2×2))", "note": "1s of C in C2H6N, bonded to 3 H and N; its sort is unchecked against measurements", "r²SCAN": 290.38, "HSE06": 290.33, "PBEsol": 290.27}, {"member": "bare amorphous InGaZnO₄", "note": "1s of C in C8H24N4Ta, bonded to 3 H and N; its own record has a doubt; its sort is unchecked against measurements", "r²SCAN": 291.13, "HSE06": 291.22, "PBEsol": 290.97}, {"member": "bare anatase TiO₂(101)", "note": "1s of C in C8H24N4Ta, bonded to 3 H and N; the mean of 6 at 290.75 and 2 at 291.50 in r²SCAN; its sort is unchecked against measurements", "r²SCAN": 290.94, "HSE06": 290.99, "PBEsol": 290.89}, {"member": "bare monoclinic HfO₂(-111)", "note": "1s of C in C8H24N4Ta, bonded to 3 H and N; its sort is unchecked against measurements", "r²SCAN": 290.92, "HSE06": 290.96, "PBEsol": 290.85}], "agreement": {"margin": 0.1, "all methods": {"on_each_member's_sign": {"agree": 4, "disagree": 0}, "on_each_pair's_order": {"agree": 4, "disagree": 0, "too_close_to_tell": 2}}, "HSE06 against r²SCAN": {"on_each_member's_sign": {"agree": 4, "disagree": 0}, "on_each_pair's_order": {"agree": 5, "disagree": 0, "too_close_to_tell": 1}, "mean_difference": 0.0325, "mean_absolute_difference_as_percent_of_the_mean_size": 0.0, "mean_absolute_difference_in_changes_between_members_as_percent_of_their_mean_size": 18.9}, "PBEsol against r²SCAN": {"on_each_member's_sign": {"agree": 4, "disagree": 0}, "on_each_pair's_order": {"agree": 4, "disagree": 0, "too_close_to_tell": 2}, "mean_difference": -0.0975, "mean_absolute_difference_as_percent_of_the_mean_size": 0.0, "mean_absolute_difference_in_changes_between_members_as_percent_of_their_mean_size": 16.3}}}]}